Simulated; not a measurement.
{"formula": "HfRhBi", "space_group": "F-43m", "property": "band gap", "method": {"name": "HSE06, without phonons or spin–orbit coupling, but for the values that name the coupling", "program": "dft"}, "notes": ["The change that spin–orbit coupling makes to the gap is from HSE06 made self-consistent with it.", "The remaining notes are on the crystal's structure and ground state.", "The ground state's two gaps alone don't show whether spin–orbit coupling has inverted the bands."], "caution": "Some of these results are doubtful; see the notes after them.", "values": {"band_gap_eV": 0.75, "gap_type": "direct", "valence_top_at": "Γ", "conduction_bottom_at": "Γ", "least_direct_gap_eV": 0.75, "band_gap_with_spin_orbit_eV": 0.75, "least_direct_gap_with_spin_orbit_eV": 0.75}, "structure": {"cell": {"a": 6.379}, "sites": [["Hf", "4a", 0, 0, 0], ["Rh", "4c", 0.25, 0.25, 0.25], ["Bi", "4b", 0.5, 0.5, 0.5]], "relaxed_in": "r²SCAN", "starting_structure": "a calculated one, made by putting other elements into a structure from the Materials Project or the Crystallography Open Database and relaxing it with the learned potential PET-OMat"}, "ground_state": {"method": "r²SCAN", "program": "dft", "energy_above_hull_meV_per_atom": 0, "band_gap_eV": 0.52, "band_gap_with_spin_orbit_eV": 0.54, "magnetic_order": "none"}, "notes_on_the_results": {"notes": ["In so narrow a gap the coupling may have inverted the bands, which this calculation doesn't check."], "on_the_method": {"known_error": "In our tests on 13 compounds of Ru, Rh or Os without moments, to which it gave under 2.3 eV, HSE06's gap was always wider than the measured one, by 0.35 eV on average."}}, "run_times": {"this_property": ["HSE06 single point (3 atoms, 6×6×6 k-mesh): 7 s on 16 vCPUs (AMD EPYC).", "HSE06+SOC single point with band energies (3 atoms, 6×6×6 k-mesh, bands at 1 k-point): 76 s on 16 vCPUs (AMD EPYC).", "Together these used 22 vCPU-minutes."]}}